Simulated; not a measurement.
{"formula": "Cs2RbTlF4", "space_group": "P2/m", "property": "Bader charges", "method": {"name": "r²SCAN, with Bader's analysis of the density", "program": "our DFT code", "known_error": "In our tests on over 100 crystals, our DFT code's and VASP's mean charges of an element differed by 0.01 e in the median, and by about 0.3 e at most, in perchlorates, where our DFT code's match a calculation with all the electrons."}, "notes": ["A Bader charge is not an oxidation state: in a salt it's usually smaller, and in an alloy it also counts how the atoms share the space.", "Our own script averages the atoms' charges, and gives any maximum of the density on a bond between two like atoms of a non-metal or metalloid to those atoms.", "The values leave out spin–orbit coupling.", "The remaining notes are on the crystal's structure and ground state.", "Without spin–orbit coupling, the gap in r²SCAN of a halide of Tl or Pb is typically about 10% too narrow.", "With spin–orbit coupling a gap in r²SCAN is usually too narrow, so it needn't be nearer the real one than the gap without."], "structure": {"cell": {"a": 7.099, "b": 4.103, "c": 7.11, "beta": 109.38}, "sites": [["Cs", "1a", 0, 0, 0], ["Cs", "1e", 0.5, 0.5, 0], ["Rb", "1f", 0, 0.5, 0.5], ["Tl", "1g", 0.5, 0, 0.5], ["F", "2m", 0.245, 0, 0.7313], ["F", "2n", 0.2562, 0.5, 0.268]], "relaxed_in": "r²SCAN", "starting_structure": "a calculated one from the Alexandria database"}, "values": {"mean_charges_e": {"Cs": 0.89, "Rb": 0.89, "Tl": 0.82, "F": -0.87}, "mean_basin_volumes_Å3": {"Cs": 34.5, "Rb": 26.3, "Tl": 30.8, "F": 17.3}}, "ground_state": {"method": "r²SCAN", "program": "our DFT code", "energy_above_hull_meV_per_atom": 26, "magnetic_order": "none"}, "run_times": {"this_property": ["Our DFT code, r²SCAN single point with Bader charges (8 atoms, 224 k-points): 18 s on 4 vCPUs (Intel Xeon)."]}}